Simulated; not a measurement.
{"formula": "Zr6Ir7Al16", "space_group": "Fm-3m", "property": "Bader charges", "method": {"name": "r²SCAN, with Bader's analysis of the density", "program": "our DFT code", "known_error": "In our tests on over 100 crystals, our DFT code's and VASP's mean charges of an element differed by 0.01 e in the median, and by about 0.3 e at most, in perchlorates, where our DFT code's match a calculation with all the electrons."}, "notes": ["Sites are numbered by element in the order of the structure's list, and are given only where an element's atoms differ by 0.05 e or more.", "A Bader charge is not an oxidation state: in a salt it's usually smaller, and in an alloy it also counts how the atoms share the space.", "Our own script averages the atoms' charges, and gives any maximum of the density on a bond between two like atoms of a non-metal or metalloid to those atoms.", "Electrons between the atoms, as in an electride, count as an atom's unless the density has a maximum there.", "The values leave out spin–orbit coupling."], "caution": "The crystal's structure or ground state is in some doubt; see the notes after the results.", "structure": {"cell": {"a": 12.288}, "sites": [["Zr", "24e", 0.3107, 0, 0], ["Ir", "4a", 0, 0, 0], ["Ir", "24d", 0, 0.25, 0.25], ["Al", "32f", 0.1198, 0.1198, 0.1198], ["Al", "32f", 0.3364, 0.3364, 0.3364]], "relaxed_in": "r²SCAN", "starting_structure": "a calculated one from the Materials Project"}, "values": {"mean_charges_e": {"Zr": 1.26, "Ir": -4.89, "Al": 1.67}, "charges_of_unlike_sites_e": {"Ir1": -4.73, "Ir2": -4.92, "Al1": 1.88, "Al2": 1.46}, "mean_basin_volumes_Å3": {"Zr": 15.9, "Ir": 35.9, "Al": 7.3}}, "ground_state": {"method": "r²SCAN", "program": "our DFT code", "energy_above_hull_meV_per_atom": 0, "magnetic_order": "antiferromagnetic", "kind_of_order_is_decided_in_this_method": false}, "notes_on_the_results": {"notes": ["The remaining notes are on the crystal's structure and ground state.", "The magnetic order is undecided, since the lowest states are too close to rank with confidence. DFT often gives a metal weak moments that the real one lacks, so this one's may not be real."]}, "run_times": {"this_property": ["Our DFT code, r²SCAN single point with Bader charges (58 atoms, 108 k-points, spin-polarised): 3.4 min on 16 vCPUs (AMD EPYC)."]}}